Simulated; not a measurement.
{"formula": "ZnAlSbTe", "space_group": "R3m", "property": "self-trapping of a carrier as a small polaron", "of": {"carrier": "hole"}, "method": {"name": "r²SCAN+rVV10 supercell at one k-point, searched from several distortions in PBEsol, with the carrier's self-interaction avoided by taking its energy from an orbital of the distorted, neutral cell and its forces from a run with a twentieth of it", "program": "VASP 6.6.1, with our DFT code for the permittivities", "known_error": "In 34 cases in oxides and halides, of which only three were free holes, it agreed with measurement on whether a carrier traps itself."}, "notes": ["A starting distortion around a single atom was calculated for Sb and Te, and for no other element.", "The values leave out spin–orbit coupling.", "The remaining notes are on the crystal's structure and ground state.", "The gap in r²SCAN+rVV10 is typically 20 to 30% too narrow, by our tests.", "With spin–orbit coupling a gap in r²SCAN+rVV10 is usually too narrow, so it needn't be nearer the real one than the gap without."], "structure": {"cell": {"a": 4.33, "c": 21.197}, "sites": [["Zn", "3a", 0, 0, 0], ["Al", "3a", 0, 0, 0.4969], ["Sb", "3a", 0, 0, 0.1229], ["Te", "3a", 0, 0, 0.6225]], "relaxed_in": "r²SCAN+rVV10", "starting_structure": "a calculated one from the Alexandria database"}, "values": {"trapping_energy_eV": 0.0}, "ground_state": {"method": "r²SCAN+rVV10", "program": "our DFT code", "energy_above_hull_meV_per_atom": 9, "magnetic_order": "none"}, "notes_on_the_results": {"notes": ["The supercell has 48 atoms, and its images lie 11.5 Å apart. In that cell, at one mean-value k-point, away from Γ, VASP relaxed three starting distortions with PBEsol, in which none bound the hole, and then the likeliest of them with r²SCAN+rVV10. In r²SCAN+rVV10, at that k-point, the undistorted cell's highest filled orbital is 45% on Sb, 38% on Te and 12% on Zn, counting only what lies within spheres about the atoms.", "No self-trapped hole was found. From the likeliest starting structure it spread too far to count as localised in both functionals, even when the forces that it exerts on the atoms were artificially increased. So the trapping energy is given as 0. A large polaron, wider than the cell, isn't ruled out."]}, "run_times": {"this_property": ["Our DFT code, r²SCAN single point, 2 runs (4 atoms): 4 s (108 k-points) and 7 s (392 k-points) on 4 vCPUs (Intel Xeon 6975P-C).", "Our DFT code, r²SCAN single point with band energies, 2 runs (4 atoms, 108 k-points): 7 s (bands at 68 k-points) and 7 s (bands at 9 k-points) on 4 vCPUs.", "Our DFT code, r²SCAN DFPT Γ-point phonons, permittivity and Born charges with their ground state (4 atoms, 196 k-points, further k-points of its own for the field's response): 30 s on 16 vCPUs (AMD EPYC)."]}}